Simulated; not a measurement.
{"title": "Selective deposition: HfCl₄ [hafnium tetrachloride] on a layer of the inhibitor SiMe₃(NMe₂) [(dimethylamino)trimethylsilane] on amorphous Si₂N₂O with 1.7 NH₂, 3.4 OH and 3.4 NH per nm²", "layer": {"each_molecule_binds_by": "SiMe₃(NMe₂) + H* → SiC₃H₉* + C₂H₇N", "molecules_in_the_full_cell": 3, "molecules_per_nm2": 2.5, "note": "The layer is taken as given here, whether or not it would form and last at a process's temperature."}, "notation": "A star marks what is bound to the surface, and an inhibitor's group is written as its formula in square brackets.", "series": [{"series": "Selective deposition: HfCl₄ [hafnium tetrachloride] on a layer of SiMe₃(NMe₂) [(dimethylamino)trimethylsilane] on each surface", "what_changes": "the surface"}, {"series": "Selective deposition: each precursor on a layer of SiMe₃(NMe₂) [(dimethylamino)trimethylsilane] on amorphous Si₂N₂O with 1.7 NH₂, 3.4 OH and 3.4 NH per nm²", "what_changes": "the precursor"}, {"series": "Selective deposition: HfCl₄ [hafnium tetrachloride] on a layer of each inhibitor on amorphous Si₂N₂O with 1.7 NH₂, 3.4 OH and 3.4 NH per nm²", "what_changes": "the inhibitor"}], "method": {"slab": "The slab was cut from a glass that learned NEP potentials quenched from the melt, and that r²SCAN+rVV10 relaxed to zero stress. Its lower part is held, and the cut bonds there are capped with H. The learned PET-MAD-S 1.6 annealed both the glass and the slab's top, and r²SCAN+rVV10 then chose among several forms. Learned potentials proposed the layer's packing. For this record DFT relaxed all but the 43 held atoms of the slab's 151 (Si₃₈C₉H₄₈N₃₈O₁₈), in a periodic cell of 10.92 by 10.79 Å at 90° (1.18 nm²) that is 30 Å high. Those atoms and that height are the full layer's.", "dft": "Plane-wave PAW DFT, with a cutoff of 540 eV (around which the plane waves fade out), the Γ point alone, Gaussian smearing of 0.01 eV and a dipole correction. Each gas is one molecule in a box, at the same cutoff. Structures were converged on r²SCAN+rVV10's own forces, to 0.05 eV/Å, or at worst 0.1, unless a doubt says otherwise, by our optimiser, in which a learned potential only chooses the next point. Each energy is then a single point with a search for lower electronic states, magnetic ones included. The values in HSE06-D3(BJ), optB88-vdW, rev-vdW-DF2 and ωB97M-V are such single points on r²SCAN+rVV10's structures, and not those methods' own minima or saddles.", "search": "The structures were proposed by the potential PET-MAD (PET-MAD-S 1.6, learned from r²SCAN without spin), with D3(BJ) added. For binding, the whole precursor was dropped on the layer from up to 32 starts, and the lowest were briefly annealed with the layer. A reaction's own start counts as bound too, unless the potential's way in to it has a hump that would hinder it. A lower start behind such a hump is noted, or listed as a reaction if it binds by over 1.8 eV. Each search's energies count from the lowest, in DFT, of a few forms of the layer alone, among them any lower one that it had itself made. These reactions were searched, unless a note says otherwise: the sort that is fastest on the clean face and up to two others, at the roomiest places that the layer leaves, and the likeliest of a few sorts of attack on the inhibitor. For each, the precursor was lowered into the layer from up to 32 starts, held with its bonds half made, and annealed. The lowest structures were climbed to saddles, or scanned along those bonds. Where the top was low, the precursor was also drawn back out by stages, to look for a higher point on its way in. DFT then converged the best path's top and its products, but didn't follow the path between them. A saddle has a negative curvature in DFT along the reacting bonds, and may have soft unstable motions besides. Where none was reached, the top is a structure that springs held, without the springs' energy, which can lie above or below the true saddle. Where the way in has a top too, the values are for the one whose free energy at 500 K is estimated to be higher, and each rate takes whichever is higher by its own method and temperature. A second learned potential also annealed some of the best structures, and its structure is used where DFT found that clearly lower. A lower pose or path, or another reaction altogether, may exist.", "states": "All of these are r²SCAN+rVV10's, unless a key names another method. An atom's number is its place in the cell, and a bonded neighbour is any atom within about 1.3 times the sum of the covalent radii, which at a saddle can be a mere contact. Energies count from the surface before the step, with any arriving gas far away. A slab's gap and edges are those of the whole thin slab at its k-points, surface states and underside included, so they aren't the material's own. The dipole is the whole cell's, and is positive where its positive end is on top. The room above a site is the mean distance to the inhibitors' nearest heavy atom from points 1.5, 3 and 4.5 Å above it, each counted up to 6 Å. Positions are those of the precursor and the atoms that hold it, with the vacuum along +z.", "rates": "Rates are by transition-state theory, from each named method's energies on r²SCAN+rVV10's structures, with a value for each temperature. The spread is the range of the methods' logarithms. rev-vdW-DF2 and optB88-vdW are close kin, so their agreement shows little. Gases are ideal, with their translation, rigid rotation, symmetry number and spin. Vibrations from the clean face are r²SCAN+rVV10's harmonic ones for the same sort of state without the inhibitor, so they leave out any entropy that crowding takes. Estimated vibrations come from a rule of ours, which turns a gas's rigid motions into soft vibrations and is fitted to calculated ones, so their prefactors are only typical ones. On 919 calculated states, most of them outside that fit, it misses the free energy's thermal part by 12% on average (about 13-fold in a rate at 280 °C), and by far more with bulky ligands, so it's shifted to match a like calculated state where there is one. Every site is taken to cover 0.2 nm², to match the calculated one, to ignore its neighbours and to trap each molecule that strikes it while it's empty. Desorption follows from that by detailed balance. “At once” marks a constant over kT/h, about 10¹³ s⁻¹, where this theory fails and no spread is given. A reaction's rate is how fast an unreacted site is converted for good, if that were its only reaction. A product can fall back until its by-product leaves, or until a further step uses it up, which is assumed to take a second. Only the time that a site spends unreacted is counted, so a rate can exceed that step's. The rate includes the wait for a molecule, so it can't exceed the collisions, and methods that all reach that limit may still differ on the barrier. Tunnelling, other conformers and a weakly bound molecule's free gliding are left out, so the spread isn't the whole error. These are single steps on an ideal face, and not rates of growth."}, "known_errors": ["This method's transition states missed our check against measurements: r²SCAN+rVV10 put 18 of 19, mostly of small molecules on silicon and metals, lower against the gas than experiments do, and was off by 0.38 eV on average (76% of their mean size, or 3.7 decades in a rate at 250 °C), and rev-vdW-DF2 by 0.30 eV (59%). A second check judged r²SCAN+rVV10's mean errors by pass marks that we fixed beforehand. Its measurements are mostly of small molecules, and its desorptions mostly of weakly bound ones, near 200 K. The 55 free-energy barriers to desorption from metals were 22% off, mostly too high, which passes, but is no better than guessing one value for all (rev-vdW-DF2 was 30% off, mostly too low, and misses). Without Au and Ag r²SCAN+rVV10's error is 32%, which would miss. The 31 on bare oxides and graphite were 18% off, which passes (rev-vdW-DF2 was 29% off, and misses). The 20 prefactors of desorption were 1.5 decades off, mostly too high, which only just passes, but is no better than guessing one value for all. The 16 free-energy barriers to a first reaction on metals were 26% off, mostly too low, which misses (rev-vdW-DF2 was 26% off, mostly too low, and misses). The 14 free-energy barriers to a layer's decomposition on metals were 51% off, mostly too high, which misses, and is no better than guessing one value for all (rev-vdW-DF2 was 50% off, and misses). The worst was four times too high, in a perfect layer that left its fragments no free site, and 3 more layers gave no value. The 10 chances that a precursor reacts at a collision were 4.2 decades off, too high in 8, which misses, and is no better than guessing one value for all (rev-vdW-DF2 was 4.0 decades off, too high in 8, and misses). About half of those references are our estimates from the dose that saturates a face, whereas the calculation is for its best site. The 12 chances that H₂ or CH₄ reacts at a collision with a metal were 1.6 decades off, too high in 12, which passes (rev-vdW-DF2 was 1.0 decades off, too high in 10, and passes). The 43 full layers' densities were 27% off, which misses. On metals the outcome was right for 42 of 43 molecules that react on heating, and 18 of 27 that leave whole, which misses. Another 5 of its slowest cases hadn't ended. No rate was checked for a precursor of Mo, Ru or Hf, on a native oxide, or for any precursor on a layer.", "The layer is one packing in a small periodic cell, on an ideal slab, and a missing molecule repeats in every cell. A real layer has a range of gaps, and boundaries and dirt, and can spread aside to make room. A co-reactant can also change it, as by hydrolysing a silane's remaining ligands. So these numbers don't say whether a real film grows. No barrier in a layer has been checked against a measurement.", "Forty cases on layers were searched again, from another seed and with twice the effort. In r²SCAN+rVV10, 76 bound states moved by 0.06 eV on average (5% of the binding), and three were lower by 0.2 to 0.9 eV. 126 reactions' tops moved by 0.15 eV (13% of their mean distance from the gas's level): 12 were lower by 0.2 to 1.3 eV, and 14 higher by 0.2 to 1.0. So the fastest rate at 250 °C moved over a hundredfold on 17 of 75 faces. Both searches share their potentials and their rules for sites, and can miss the same path.", "Outside the rates, energies are electronic ones, extrapolated to no smearing, with no zero-point, thermal or entropy terms and no spin–orbit coupling. They hold for this slab and coverage, and the slab's size wasn't varied for this case.", "These are calculated steps on ideal slabs, and no forecast of whether or where a film grows, even where the methods agree. A rule that we built on such steps called 22 of 50 published cases of selective deposition rightly (44%), where always saying “no selectivity” gets 25.", "The Si₂N₂O slab isn't in its lowest form. The values here count from the slab as it was prepared, unless they say otherwise."], "doubts": ["This is one patch of 1.2 nm² of one glass, whose sites differ from each other and from other patches'. Its top has tetrahedra that share an edge, which may be unusually reactive."], "on_the_full_layer": {"the_layer_alone": {"room_above_the_roomiest_site_Å": 3.2, "gap_eV": {"r²SCAN+rVV10": 4.32, "HSE06-D3(BJ)": 4.91}, "band_edges_from_the_vacuum_eV": {"r²SCAN+rVV10": {"highest_filled": -4.98, "lowest_empty": -0.66}, "HSE06-D3(BJ)": {"highest_filled": -5.62, "lowest_empty": -0.7}}, "dipole_e_Å": 0.29}, "binding": {"value": {"quantity": "adsorption energy of the whole precursor, which is negative where it binds", "eV": {"r²SCAN+rVV10": -0.54, "HSE06-D3(BJ)": -0.68, "optB88-vdW": -0.56, "rev-vdW-DF2": -0.27, "ωB97M-V": -0.79}, "agreement": "The slab's 5 methods with dispersion agree on the sign, and span 0.52 eV, or 96% of r²SCAN+rVV10's value."}, "held_by": "bonding of its Hf to the face's N and hydrogen bonding of its Cl to the face's H", "shortest_distances_Å": {"its Cl to the face's H": 2.55, "its Hf to the face's N": 2.33}, "height_of_its_Hf_above_the_undisturbed_layer's_highest_heavy_atom_Å": -1.1, "bader_charge_of_the_bound_molecule_e": -0.07}, "reactions": [{"sort": "exchange of its Cl with the face's O–H", "equation": "O–H* + HfCl₄ → O–HfCl₃* + HCl"}, {"sort": "an attack across the Si–O bond that anchors the inhibitor", "equation": "O–[C₃H₉Si]* + HfCl₄ → O–HfCl₃* + [C₃H₉Si]Cl", "outcome": "DFT converged a saddle, which in the learned potential leads from the whole precursor to the products. On the way in between the inhibitors, the potential found no hump that lay above both its own top of the reaction and a level 1.1 eV under the gas.", "values": [{"quantity": "energy of the saddle, from the layer and the gas apart", "eV": {"r²SCAN+rVV10": 1.4, "HSE06-D3(BJ)": 1.27, "optB88-vdW": 1.36, "rev-vdW-DF2": 1.57, "ωB97M-V": 1.13}, "agreement": "The slab's 5 methods with dispersion agree on the sign, and span 0.44 eV, or 31% of r²SCAN+rVV10's value."}, {"quantity": "barrier, from the bound precursor to the saddle", "eV": {"r²SCAN+rVV10": 1.95, "HSE06-D3(BJ)": 1.95, "optB88-vdW": 1.92, "rev-vdW-DF2": 1.84, "ωB97M-V": 1.91}, "agreement": "The slab's 5 methods with dispersion span 0.11 eV, or 6% of r²SCAN+rVV10's value."}, {"quantity": "reaction energy with all the products on the surface, from the layer and the gas apart", "eV": {"r²SCAN+rVV10": 0.28, "HSE06-D3(BJ)": 0.08, "optB88-vdW": 0.22, "rev-vdW-DF2": 0.39, "ωB97M-V": 0.12}, "agreement": "The slab's 5 methods with dispersion agree on the sign, and span 0.31 eV, or 111% of r²SCAN+rVV10's value."}, {"quantity": "reaction energy with its last product in the gas, from the layer and the gas apart", "eV": {"r²SCAN+rVV10": 0.82, "HSE06-D3(BJ)": 0.7, "optB88-vdW": 0.94, "rev-vdW-DF2": 0.9, "ωB97M-V": 0.74}, "agreement": "The slab's 5 methods with dispersion agree on the sign, and span 0.24 eV, or 29% of r²SCAN+rVV10's value."}], "states": [{"state": "the reaction's top", "energy_eV": 1.4, "lengths_Å": {"Si139–Cl153": 2.32, "Hf152–O109": 2.22, "Si139–O109": 2.3, "Hf152–Cl153": 2.59}, "height_of_its_Hf_above_the_undisturbed_layer's_highest_heavy_atom_Å": -2.1, "bonded_neighbours_Å": {"O109": "Si82 1.64, Hf152 2.22", "Si139": "C140 1.85, C148 1.88, C144 1.88, Cl153 2.32", "Hf152": "O109 2.22, Cl156 2.35, Cl154 2.41, Cl155 2.47, Cl153 2.59, N105 2.48, N81 2.51", "Cl153": "Si139 2.32, Hf152 2.59"}, "bader_charges_e": {"O109": -1.54, "Si139": 2.89, "Hf152": 2.51, "Cl153": -0.7}, "gap_eV": {"r²SCAN+rVV10": 3.73, "HSE06-D3(BJ)": 4.77}, "dipole_e_Å": -0.5}, {"state": "the products on the surface", "energy_eV": 0.28, "lengths_Å": {"Si139–Cl153": 2.1, "Hf152–O109": 2.05, "Si139–O109": 5.29, "Hf152–Cl153": 6.76}, "height_of_its_Hf_above_the_undisturbed_layer's_highest_heavy_atom_Å": -2.2, "bonded_neighbours_Å": {"O109": "Si82 1.62, Hf152 2.05", "Si139": "C148 1.86, C140 1.86, C144 1.86, Cl153 2.10", "Hf152": "O109 2.05, Cl156 2.36, Cl155 2.36, Cl154 2.40, N81 2.41, N105 2.60, Si82 2.92", "Cl153": "Si139 2.10"}, "bader_charges_e": {"O109": -1.49, "Si139": 2.95, "Hf152": 2.5, "Cl153": -0.81}, "gap_eV": {"r²SCAN+rVV10": 3.89, "HSE06-D3(BJ)": 4.93}, "dipole_e_Å": -0.57}, {"state": "the surface without what leaves", "energy_eV": 0.82, "lengths_Å": {"Hf152–O109": 2.05}, "height_of_its_Hf_above_the_undisturbed_layer's_highest_heavy_atom_Å": -2.2, "bonded_neighbours_Å": {"O109": "Si82 1.62, Hf152 2.05", "Hf152": "O109 2.05, Cl155 2.36, Cl156 2.36, Cl154 2.40, N81 2.40, N105 2.57, Si82 2.92"}, "bader_charges_e": {"O109": -1.49, "Hf152": 2.5}, "gap_eV": {"r²SCAN+rVV10": 3.93, "HSE06-D3(BJ)": 4.97}, "dipole_e_Å": -0.65}], "positions_Å": {"the reaction's top": "N81 0.38 4.61 15.21; Si82 2.01 5.07 15.68; N105 -2.49 5.46 16.52; O109 1.79 4.53 17.21; Si139 3.12 4.83 19.06; C140 2.88 6.59 19.57; C144 3.95 3.89 20.46; C148 4.41 4.81 17.70; Hf152 -0.40 4.67 17.59; Cl153 1.01 4.10 19.69; Cl154 -1.53 2.71 16.75; Cl155 -2.07 4.44 19.39; Cl156 -0.33 6.98 18.02"}}], "not_searched": ["The clean face's reaction N–H* + HfCl₄ → N–HfCl₃* + HCl wasn't searched here."], "rates": {"celsius": [150, 250, 350], "gas_pressure_Pa": 10, "log10_collisions_with_a_site_per_second": [4.2, 4.1, 4.1], "the_whole_molecule": {"vibrations": "estimated", "entropy_of_adsorption_J_per_mol_K_at_250_C_and_1_bar": -202, "desorption": {"log10_rate_constant_per_second": {"r²SCAN+rVV10": [12.6, "at once", "at once"], "rev-vdW-DF2": ["at once", "at once", "at once"], "optB88-vdW": [12.4, "at once", "at once"], "HSE06-D3(BJ)": [11.0, 12.4, "at once"], "ωB97M-V": [9.6, 11.3, 12.5]}}, "log10_share_of_sites_taken_if_it_did_not_react": {"r²SCAN+rVV10": [-8.4, -9.6, -10.4], "rev-vdW-DF2": [-11.6, -12.2, -12.6], "optB88-vdW": [-8.2, -9.4, -10.2], "HSE06-D3(BJ)": [-6.8, -8.3, -9.3], "ωB97M-V": [-5.5, -7.2, -8.4], "spread": [6.1, 5.0, 4.2]}}, "reactions": [{"equation": "O–H* + HfCl₄ → O–HfCl₃* + HCl"}, {"equation": "O–[C₃H₉Si]* + HfCl₄ → O–HfCl₃* + [C₃H₉Si]Cl, where the inhibitor's group is in square brackets", "vibrations": "estimated", "over_its_transition_state_from_the_bound_molecule": {"log10_prefactor_per_second_at_250_C": 13.1, "arrhenius_activation_energy_eV_at_250_C": {"r²SCAN+rVV10": 1.99, "rev-vdW-DF2": 1.89, "optB88-vdW": 1.97, "HSE06-D3(BJ)": 1.99, "ωB97M-V": 1.96}, "log10_rate_constant_per_second": {"r²SCAN+rVV10": [-10.6, -6.1, -3.0], "rev-vdW-DF2": [-9.4, -5.1, -2.1], "optB88-vdW": [-10.3, -5.9, -2.8], "HSE06-D3(BJ)": [-10.6, -6.1, -3.0], "ωB97M-V": [-10.2, -5.8, -2.7], "spread": [1.2, 1.0, 0.9]}}, "log10_reverse_rate_constant_per_second": {"r²SCAN+rVV10": [-0.8, 1.9, 3.7], "rev-vdW-DF2": [-1.4, 1.3, 3.2], "optB88-vdW": [-1.1, 1.6, 3.5], "HSE06-D3(BJ)": [-1.6, 1.2, 3.1], "ωB97M-V": [0.6, 3.0, 4.6], "spread": [2.2, 1.8, 1.5]}, "desorption_of_its_by_product": {"log10_rate_constant_per_second": {"r²SCAN+rVV10": ["at once", "at once", "at once"], "rev-vdW-DF2": ["at once", "at once", "at once"], "optB88-vdW": [11.5, 13.0, "at once"], "HSE06-D3(BJ)": [12.6, "at once", "at once"], "ωB97M-V": [12.8, "at once", "at once"]}}, "log10_chance_that_a_colliding_molecule_reacts_before_it_leaves": {"r²SCAN+rVV10": [-23.2, -19.8, -17.4], "rev-vdW-DF2": [-25.1, -21.4, -18.8], "optB88-vdW": [-22.7, -19.4, -17.1], "HSE06-D3(BJ)": [-21.5, -18.5, -16.3], "ωB97M-V": [-19.8, -17.1, -15.2], "spread": [5.3, 4.3, 3.6]}, "log10_rate_per_site_per_second_if_it_were_the_only_reaction": {"r²SCAN+rVV10": [-19.0, -15.7, -13.4], "rev-vdW-DF2": [-21.0, -17.2, -14.7], "optB88-vdW": [-18.5, -15.3, -13.1], "HSE06-D3(BJ)": [-17.4, -14.3, -12.3], "ωB97M-V": [-15.7, -13.0, -11.1], "spread": [5.3, 4.2, 3.6]}}]}}, "on_the_layer_with_one_molecule_missing": {"the_layer_alone": {"room_above_the_roomiest_site_Å": 4.0, "gap_eV": {"r²SCAN+rVV10": 4.28, "HSE06-D3(BJ)": 4.9}, "band_edges_from_the_vacuum_eV": {"r²SCAN+rVV10": {"highest_filled": -5.01, "lowest_empty": -0.72}, "HSE06-D3(BJ)": {"highest_filled": -5.65, "lowest_empty": -0.74}}, "dipole_e_Å": 0.28}, "binding": {"value": {"quantity": "adsorption energy of the whole precursor, which is negative where it binds", "eV": {"r²SCAN+rVV10": -1.13, "HSE06-D3(BJ)": -1.25, "optB88-vdW": -1.1, "rev-vdW-DF2": -0.83, "ωB97M-V": -1.28}, "agreement": "The slab's 5 methods with dispersion agree on the sign, and span 0.45 eV, or 40% of r²SCAN+rVV10's value."}, "held_by": "bonding of its Hf to the face's O, bonding of its Hf to an inhibitor's C and hydrogen bonding of its Cl to the face's H", "shortest_distances_Å": {"its Cl to the face's H": 2.47, "its Hf to an inhibitor's C": 2.79, "its Hf to the face's O": 2.26}, "height_of_its_Hf_above_the_undisturbed_layer's_highest_heavy_atom_Å": -1.1, "bader_charge_of_the_bound_molecule_e": -0.1}, "reactions": [{"sort": "exchange of its Cl with the face's O–H", "equation": "O–H* + HfCl₄ → O–HfCl₃* + HCl"}, {"sort": "an attack across the Si–O bond that anchors the inhibitor", "equation": "O–[C₃H₉Si]* + HfCl₄ → O–HfCl₃* + [C₃H₉Si]Cl", "outcome": "DFT converged a saddle, which in the learned potential leads from the whole precursor to the products. On the way in between the inhibitors, the potential found no hump that lay above both its own top of the reaction and a level 1.1 eV under the gas.", "values": [{"quantity": "energy of the saddle, from the layer and the gas apart", "eV": {"r²SCAN+rVV10": 0.54, "HSE06-D3(BJ)": 0.45, "optB88-vdW": 0.52, "rev-vdW-DF2": 0.77, "ωB97M-V": 0.29}, "agreement": "The slab's 5 methods with dispersion agree on the sign, and span 0.48 eV, or 89% of r²SCAN+rVV10's value."}, {"quantity": "barrier, from the bound precursor to the saddle", "eV": {"r²SCAN+rVV10": 1.68, "HSE06-D3(BJ)": 1.7, "optB88-vdW": 1.62, "rev-vdW-DF2": 1.61, "ωB97M-V": 1.57}, "agreement": "The slab's 5 methods with dispersion span 0.13 eV, or 8% of r²SCAN+rVV10's value."}, {"quantity": "reaction energy with all the products on the surface, from the layer and the gas apart", "eV": {"r²SCAN+rVV10": -0.76, "HSE06-D3(BJ)": -0.9, "optB88-vdW": -0.8, "rev-vdW-DF2": -0.58, "ωB97M-V": -0.9}, "agreement": "The slab's 5 methods with dispersion agree on the sign, and span 0.32 eV, or 42% of r²SCAN+rVV10's value."}, {"quantity": "reaction energy with its last product in the gas, from the layer and the gas apart", "eV": {"r²SCAN+rVV10": -0.29, "HSE06-D3(BJ)": -0.38, "optB88-vdW": -0.21, "rev-vdW-DF2": -0.21, "ωB97M-V": -0.32}, "agreement": "The slab's 5 methods with dispersion agree on the sign, and span 0.17 eV, or 59% of r²SCAN+rVV10's value."}], "states": [{"state": "the reaction's top", "energy_eV": 0.54, "lengths_Å": {"Si114–Cl141": 2.55, "Hf140–O109": 2.11, "Si114–O109": 2.22, "Hf140–Cl141": 2.47}, "height_of_its_Hf_above_the_undisturbed_layer's_highest_heavy_atom_Å": -1.5, "bonded_neighbours_Å": {"O109": "Si80 1.64, Si114 2.22, Hf140 2.11", "Si114": "C119 1.84, C123 1.85, C115 1.87, O109 2.22, Cl141 2.55", "Hf140": "O109 2.11, O102 2.18, Cl144 2.38, Cl143 2.44, Cl142 2.45, Cl141 2.47", "Cl141": "Hf140 2.47, Si114 2.55"}, "bader_charges_e": {"O109": -1.56, "Si114": 2.87, "Hf140": 2.58, "Cl141": -0.67}, "gap_eV": {"r²SCAN+rVV10": 3.32, "HSE06-D3(BJ)": 4.37}, "dipole_e_Å": -0.36}, {"state": "the products on the surface", "energy_eV": -0.76, "lengths_Å": {"Si114–Cl141": 2.16, "Hf140–O109": 1.98, "Si114–O109": 3.92, "Hf140–Cl141": 2.77}, "height_of_its_Hf_above_the_undisturbed_layer's_highest_heavy_atom_Å": -1.6, "bonded_neighbours_Å": {"O109": "Si80 1.61, Hf140 1.98", "Si114": "C123 1.85, C115 1.85, C119 1.86, Cl141 2.16", "Hf140": "O109 1.98, O102 2.17, Cl143 2.42, Cl144 2.42, Cl142 2.44, Cl141 2.77", "Cl141": "Si114 2.16, Hf140 2.77"}, "bader_charges_e": {"O109": -1.49, "Si114": 2.93, "Hf140": 2.59, "Cl141": -0.77}, "gap_eV": {"r²SCAN+rVV10": 3.33, "HSE06-D3(BJ)": 4.37}, "dipole_e_Å": 0.08}, {"state": "the surface without what leaves", "energy_eV": -0.29, "lengths_Å": {"Hf140–O109": 2.0}, "height_of_its_Hf_above_the_undisturbed_layer's_highest_heavy_atom_Å": -1.7, "bonded_neighbours_Å": {"O109": "Si80 1.61, Hf140 2.00", "Hf140": "O109 2.00, O102 2.16, Cl143 2.33, Cl142 2.37, Cl144 2.42"}, "bader_charges_e": {"O109": -1.5, "Hf140": 2.57}, "gap_eV": {"r²SCAN+rVV10": 3.79, "HSE06-D3(BJ)": 4.81}, "dipole_e_Å": -0.4}]}], "not_searched": ["The clean face's reaction N–H* + HfCl₄ → N–HfCl₃* + HCl wasn't searched here."], "rates": {"celsius": [150, 250, 350], "gas_pressure_Pa": 10, "log10_collisions_with_a_site_per_second": [4.2, 4.1, 4.1], "the_whole_molecule": {"vibrations": "estimated", "entropy_of_adsorption_J_per_mol_K_at_250_C_and_1_bar": -202, "desorption": {"log10_prefactor_per_second_at_250_C": 18.5, "arrhenius_activation_energy_eV_at_250_C": {"r²SCAN+rVV10": 1.09, "rev-vdW-DF2": 0.78, "optB88-vdW": 1.05, "HSE06-D3(BJ)": 1.2, "ωB97M-V": 1.23}, "log10_rate_constant_per_second": {"r²SCAN+rVV10": [5.5, 8.0, 9.7], "rev-vdW-DF2": [9.1, 10.9, 12.1], "optB88-vdW": [5.9, 8.3, 9.9], "HSE06-D3(BJ)": [4.1, 6.9, 8.7], "ωB97M-V": [3.8, 6.6, 8.5], "spread": [5.3, 4.3, 3.6]}}, "log10_share_of_sites_taken_if_it_did_not_react": {"r²SCAN+rVV10": [-1.4, -3.9, -5.6], "rev-vdW-DF2": [-5.0, -6.8, -8.1], "optB88-vdW": [-1.8, -4.2, -5.9], "HSE06-D3(BJ)": [-0.3, -2.8, -4.7], "ωB97M-V": [-0.2, -2.5, -4.4], "spread": [4.8, 4.3, 3.7]}}, "reactions": [{"equation": "O–H* + HfCl₄ → O–HfCl₃* + HCl"}, {"equation": "O–[C₃H₉Si]* + HfCl₄ → O–HfCl₃* + [C₃H₉Si]Cl, where the inhibitor's group is in square brackets", "vibrations": "estimated", "over_its_transition_state_from_the_bound_molecule": {"log10_prefactor_per_second_at_250_C": 13.1, "log10_rate_constant_per_second": {"r²SCAN+rVV10": [-7.4, -3.5, -0.8], "rev-vdW-DF2": [-6.5, -2.8, -0.2], "optB88-vdW": [-6.8, -3.0, -0.4], "HSE06-D3(BJ)": [-7.6, -3.7, -1.0], "ωB97M-V": [-6.1, -2.4, 0.1], "spread": [1.5, 1.3, 1.1]}}, "log10_rate_per_site_per_second_if_it_were_the_only_reaction": {"r²SCAN+rVV10": [-8.8, -7.4, -6.4], "rev-vdW-DF2": [-11.5, -9.6, -8.3], "optB88-vdW": [-8.5, -7.2, -6.2], "HSE06-D3(BJ)": [-7.9, -6.4, -5.6], "ωB97M-V": [-6.2, -4.9, -4.3], "spread": [5.3, 4.7, 4.0]}}]}}, "run_times": ["annealing of the layer with the learned potential PET-MAD and D3(BJ), 2 runs (139 to 151 atoms): 386 to 446 s each on 16 vCPUs (AMD EPYC).", "search for the precursor's poses on the layer with the learned potential PET-MAD and D3(BJ), 2 runs (144 to 156 atoms): 624 to 930 s each on 16 vCPUs (AMD EPYC).", "search for the precursor's reaction in the layer with the learned potential PET-MAD and D3(BJ), 4 runs (144 to 156 atoms): 2,669 to 3,995 s each on 16 vCPUs (AMD EPYC).", "r²SCAN+rVV10 relaxation of a molecule in the DFT code, with the learned potential PET-MAD choosing the steps, 4 runs (2 to 14 atoms): 15 to 45 s each on 8 vCPUs (AMD EPYC, Intel Xeon).", "r²SCAN+rVV10 single point of a molecule in the DFT code, with a search for lower electronic states, 4 runs (2 to 14 atoms): 16 to 35 s each on 8 vCPUs (AMD EPYC).", "r²SCAN+rVV10 relaxation, with the learned potential PET-MAD choosing the steps, 17 runs (130 to 156 atoms): 31 to 226 s each on 16 vCPUs (AMD EPYC, Intel Xeon).", "anneals by molecular dynamics, and relaxations with a learned potential, and not DFT, 6 runs (144 to 156 atoms): 120 to 146 s each on one shared H100.", "r²SCAN+rVV10 single point, with a search for lower electronic states, 16 runs (130 to 156 atoms): 52 to 151 s each on 16 vCPUs (AMD EPYC, Intel Xeon).", "r²SCAN+rVV10 held relaxation, with the learned potential PET-MAD choosing the steps (156 atoms): 131 s on 16 vCPUs (Intel Xeon).", "r²SCAN+rVV10 search for a saddle in the DFT code, with the learned potential PET-MAD choosing the steps, 4 runs (144 to 156 atoms): 199 to 1,533 s each on 16 vCPUs (Intel Xeon).", "rev-vdW-DF2 single point, with a search for lower electronic states, 3 runs (139 to 151 atoms): 61 to 105 s each on 16 vCPUs (AMD EPYC, Intel Xeon).", "optB88-vdW single point, with a search for lower electronic states, 3 runs (139 to 151 atoms): 51 to 415 s each on 16 vCPUs (AMD EPYC, Intel Xeon).", "HSE06-D3(BJ) single point, with a search for lower electronic states, 3 runs (139 to 151 atoms): 163 to 568 s each on 16 vCPUs (AMD EPYC, Intel Xeon).", "ωB97M-V single point, with a search for lower electronic states, 3 runs (139 to 151 atoms): 1,044 to 1,203 s each on 16 vCPUs (Intel Xeon).", "rev-vdW-DF2 single point of a molecule in the DFT code, with a search for lower electronic states, 4 runs (2 to 14 atoms): 15 to 74 s each on 8 vCPUs (AMD EPYC, Intel Xeon).", "optB88-vdW single point of a molecule in the DFT code, with a search for lower electronic states, 4 runs (2 to 14 atoms): 11 to 75 s each on 8 vCPUs (AMD EPYC, Intel Xeon).", "HSE06-D3(BJ) single point of a molecule in the DFT code, with a search for lower electronic states, 4 runs (2 to 14 atoms): 14 to 121 s each on 8 vCPUs (AMD EPYC, Intel Xeon).", "ωB97M-V single point of a molecule in the DFT code, with a search for lower electronic states, 4 runs (2 to 14 atoms): 35 to 246 s each on 8 vCPUs (AMD EPYC, Intel Xeon).", "rev-vdW-DF2 single points on 6 structures in the DFT code, with a search for lower electronic states (156 atoms): 609 s on 16 vCPUs (Intel Xeon).", "optB88-vdW single points on 6 structures in the DFT code, with a search for lower electronic states (156 atoms): 2,002 s on 16 vCPUs (Intel Xeon).", "HSE06-D3(BJ) single points on 6 structures in the DFT code, with a search for lower electronic states (156 atoms): 2,454 s on 16 vCPUs (Intel Xeon).", "ωB97M-V single points on 6 structures in the DFT code, with a search for lower electronic states (156 atoms): 8,197 s on 16 vCPUs (Intel Xeon).", "rev-vdW-DF2 single points on 7 structures in the DFT code, with a search for lower electronic states (144 atoms): 448 s on 16 vCPUs (Intel Xeon).", "optB88-vdW single points on 7 structures in the DFT code, with a search for lower electronic states (144 atoms): 452 s on 16 vCPUs (Intel Xeon).", "HSE06-D3(BJ) single points on 7 structures in the DFT code, with a search for lower electronic states (144 atoms): 2,419 s on 16 vCPUs (Intel Xeon).", "ωB97M-V single points on 7 structures in the DFT code, with a search for lower electronic states (144 atoms): 6,416 s on 16 vCPUs (Intel Xeon)."]}